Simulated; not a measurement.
{"material": "amorphous Hf₀.₈Al₀.₂O₁.₉ on 4H-SiC", "family": "amorphous insulators on GaN and silicon carbide", "design": {"channel": "4H-SiC", "host": "Hf", "guest": "Al", "share": 0.2, "nitrogen": 0}, "what": "one periodic stack of partly crystallised Hf₀.₈Al₀.₂O₁.₉ and 4H-SiC(0001), with two interfaces", "formula": "Al6Hf24C120H24O69Si120", "method": "Quenched from the melt with the learned potential PET-MAD, and partly relaxed in r²SCAN with the channel's inner planes held. The barriers use this stack's line-up, HSE06 edges for the channel, and dielectric-dependent PBE0 edges for the vibrating glass. The channel is two mirrored halves, whose backs are capped with hydrogen and face each other across a gap.", "check_against_measurements": {"summary": "Barriers for holes were compared with 18 photoemission values from three groups, mostly of simple oxides on GaN. A change of insulator within one group's values was 0.63 eV off, against 1.03 eV for predicting no change, but among the metal oxides alone it was hardly better than predicting no change. Barriers for electrons failed the same check (1.6 eV off, no better than no change), and oxynitrides, the interface's own dipole and the other properties are unchecked.", "properties": {"barrier for holes": {"bar": "missed, with an error in a change of 0.63 eV, where 0.5 was allowed and predicting no change gives 1.03", "least_change_taken_as_resolved": "0.65 eV"}}, "failed": {"barrier for electrons": "an error in a change of 1.63 eV, against a bar of 0.50 and 1.60 for predicting no change"}}, "known_limit": "Against 12 measured cases on GaN and SiC, ten of this method's conduction edges were within about 0.8 eV, as often high as low. MgO's was about 3 eV too low, and that of an oxide of Al and Ti 1.5 eV too high. So a change in the barrier for electrons between insulators was no better than predicting none.", "caveats": ["By our own rule, a cell is partly crystallised if its cations' strongest Bragg peak is over half a perfect crystal's. Glassy ones have 0.15 to 0.4 of it, and some lie between.", "The hybrid's gaps of these glasses can miss those of real films by about 2 eV either way. Silica's is 9.9 eV against a measured 8.9 (Afanas'ev and Stesmans, 2000), and MgO's barriers on GaN are 2.3 eV for holes and 0.1 for electrons, against a measured 1.2 and 2.8 (Supardan and colleagues, 2019)."], "against_photoemission": "This very pair wasn't compared. In the check's HfO₂ on 4H-SiC, the insulator's conduction edge over the channel's valence edge is 0.23 eV above one group's measured value, and the barrier for holes is 0.57 eV above one group's measured value. This design may miss by another amount.", "quench_ps": 13.8, "partly_crystallised": true, "strongest_bragg_peak_of_the_cations": 0.544, "barriers_ev": {"electrons": 1.413, "holes": 1.839}, "r2scan_gap_at_one_k_point_ev": 3.011, "largest_force_left_ev_angstrom": 0.059, "structure_from_learned_potential": {"lattice_angstrom": [[9.228, 5.328, 0.0], [-9.228, 5.328, 0.0], [0.0, 0.0, 43.107]], "sites_fractional": [["Si", 0.9997, 0.4996, 0.6359], ["Si", 0.165, 0.8291, 0.6368], ["Si", 0.9973, 0.9989, 0.6354], ["Si", 0.1648, 0.3324, 0.6354], ["Si", 0.3276, 0.6633, 0.6354], ["Si", 0.332, 0.1619, 0.6342], ["Si", 0.4933, 0.494, 0.6366], ["Si", 0.6673, 0.8383, 0.6364], ["Si", 0.4985, 0.9985, 0.6363], ["Si", 0.6633, 0.3356, 0.6369], ["Si", 0.8293, 0.6658, 0.6355], ["Si", 0.8332, 0.1692, 0.6337], ["C", 0.1637, 0.6651, 0.6204], ["C", 0.331, 0.995, 0.6213], ["C", 0.165, 0.1657, 0.6212], ["C", 0.331, 0.4984, 0.6213], ["C", 0.4978, 0.8316, 0.6219], ["C", 0.4974, 0.3319, 0.6207], ["C", 0.6621, 0.6656, 0.6227], ["C", 0.8325, 0.0009, 0.6202], ["C", 0.6631, 0.1677, 0.6216], ["C", 0.8322, 0.5002, 0.6219], ["C", 0.9984, 0.8311, 0.6218], ["C", 0.0011, 0.3352, 0.6208], ["Si", 0.166, 0.6665, 0.5772], ["Si", 0.3329, 0.9986, 0.5774], ["Si", 0.1661, 0.1667, 0.5773], ["Si", 0.333, 0.4996, 0.5774], ["Si", 0.4997, 0.8331, 0.5777], ["Si", 0.4998, 0.3333, 0.5773], ["Si", 0.6656, 0.6665, 0.5779], ["Si", 0.8331, 0.9999, 0.577], ["Si", 0.6653, 0.1668, 0.5776], ["Si", 0.8333, 0.5001, 0.5776], ["Si", 0.9998, 0.8326, 0.5776], ["Si", 0.0007, 0.3341, 0.5771], ["C", 0.1667, 0.5, 0.5628], ["C", 0.3333, 0.8333, 0.5628], ["C", 0.1667, 1.0, 0.5628], ["C", 0.3333, 0.3333, 0.5628], ["C", 0.5, 0.6667, 0.5628], ["C", 0.5, 0.1667, 0.5628], ["C", 0.6667, 0.5, 0.5628], ["C", 0.8333, 0.8333, 0.5628], ["C", 0.6667, 1.0, 0.5628], ["C", 0.8333, 0.3333, 0.5628], ["C", 0.0, 0.6667, 0.5628], ["C", 0.0, 0.1667, 0.5628], ["Si", 0.1667, 0.5, 0.5189], ["Si", 0.3333, 0.8333, 0.5189], ["Si", 0.1667, 1.0, 0.5189], ["Si", 0.3333, 0.3333, 0.5189], ["Si", 0.5, 0.6667, 0.5189], ["Si", 0.5, 0.1667, 0.5189], ["Si", 0.6667, 0.5, 0.5189], ["Si", 0.8333, 0.8333, 0.5189], ["Si", 0.6667, 1.0, 0.5189], ["Si", 0.8333, 0.3333, 0.5189], ["Si", 0.0, 0.6667, 0.5189], ["Si", 0.0, 0.1667, 0.5189], ["C", 0.1667, 0.6667, 0.5043], ["C", 0.3333, 0.0, 0.5043], ["C", 0.1667, 0.1667, 0.5043], ["C", 0.3333, 0.5, 0.5043], ["C", 0.5, 0.8333, 0.5043], ["C", 0.5, 0.3333, 0.5043], ["C", 0.6667, 0.6667, 0.5043], ["C", 0.8333, 0.0, 0.5043], ["C", 0.6667, 0.1667, 0.5043], ["C", 0.8333, 0.5, 0.5043], ["C", 0.0, 0.8333, 0.5043], ["C", 0.0, 0.3333, 0.5043], ["Si", 0.1667, 0.6667, 0.4605], ["Si", 0.3333, 0.0, 0.4605], ["Si", 0.1667, 0.1667, 0.4605], ["Si", 0.3333, 0.5, 0.4605], ["Si", 0.5, 0.8333, 0.4605], ["Si", 0.5, 0.3333, 0.4605], ["Si", 0.6667, 0.6667, 0.4605], ["Si", 0.8333, 0.0, 0.4605], ["Si", 0.6667, 0.1667, 0.4605], ["Si", 0.8333, 0.5, 0.4605], ["Si", 0.0, 0.8333, 0.4605], ["Si", 0.0, 0.3333, 0.4605], ["C", 1.0, 0.5, 0.446], ["C", 0.1667, 0.8333, 0.446], ["C", 0.0, 0.0, 0.446], ["C", 0.1667, 0.3333, 0.446], ["C", 0.3333, 0.6667, 0.446], ["C", 0.3333, 0.1667, 0.446], ["C", 0.5, 0.5, 0.446], ["C", 0.6667, 0.8333, 0.446], ["C", 0.5, 1.0, 0.446], ["C", 0.6667, 0.3333, 0.446], ["C", 0.8333, 0.6667, 0.446], ["C", 0.8333, 0.1667, 0.446], ["Si", 1.0, 0.5, 0.4021], ["Si", 0.1667, 0.8333, 0.4021], ["Si", 0.0, 0.0, 0.4021], ["Si", 0.1667, 0.3333, 0.4021], ["Si", 0.3333, 0.6667, 0.4021], ["Si", 0.3333, 0.1667, 0.4021], ["Si", 0.5, 0.5, 0.4021], ["Si", 0.6667, 0.8333, 0.4021], ["Si", 0.5, 1.0, 0.4021], ["Si", 0.6667, 0.3333, 0.4021], ["Si", 0.8333, 0.6667, 0.4021], ["Si", 0.8333, 0.1667, 0.4021], ["C", 0.1667, 0.6667, 0.3875], ["C", 0.3333, 0.0, 0.3875], ["C", 0.1667, 0.1667, 0.3875], ["C", 0.3333, 0.5, 0.3875], ["C", 0.5, 0.8333, 0.3875], ["C", 0.5, 0.3333, 0.3875], ["C", 0.6667, 0.6667, 0.3875], ["C", 0.8333, 0.0, 0.3875], ["C", 0.6667, 0.1667, 0.3875], ["C", 0.8333, 0.5, 0.3875], ["C", 0.0, 0.8333, 0.3875], ["C", 0.0, 0.3333, 0.3875], ["H", 0.1667, 0.6667, 0.3626], ["H", 0.3333, 0.0, 0.3626], ["H", 0.1667, 0.1667, 0.3626], ["H", 0.3333, 0.5, 0.3626], ["H", 0.5, 0.8333, 0.3626], ["H", 0.5, 0.3333, 0.3626], ["H", 0.6667, 0.6667, 0.3626], ["H", 0.8333, 0.0, 0.3626], ["H", 0.6667, 0.1667, 0.3626], ["H", 0.8333, 0.5, 0.3626], ["H", 0.0, 0.8333, 0.3626], ["H", 0.0, 0.3333, 0.3626], ["Si", 0.004, 0.5061, 0.9996], ["Si", 0.1727, 0.8413, 0.999], ["Si", 0.0022, 0.0047, 0.9998], ["Si", 0.1714, 0.3387, 0.0], ["Si", 0.3352, 0.6732, 0.9999], ["Si", 0.3393, 0.1743, 0.9993], ["Si", 0.5052, 0.5057, 0.0006], ["Si", 0.67, 0.8387, 0.9989], ["Si", 0.5059, 0.0047, 0.9999], ["Si", 0.6708, 0.34, 0.0005], ["Si", 0.8375, 0.6732, 0.9996], ["Si", 0.8352, 0.1701, 0.0003], ["C", 0.1688, 0.6722, 0.0143], ["C", 0.3392, 0.0066, 0.0137], ["C", 0.1697, 0.171, 0.0138], ["C", 0.3358, 0.5055, 0.014], ["C", 0.5031, 0.8368, 0.0142], ["C", 0.5039, 0.3384, 0.015], ["C", 0.6706, 0.673, 0.0142], ["C", 0.8356, 0.0041, 0.0145], ["C", 0.6701, 0.171, 0.0145], ["C", 0.8382, 0.5065, 0.0144], ["C", 0.0051, 0.8395, 0.0138], ["C", 0.0031, 0.3373, 0.0138], ["Si", 0.1668, 0.6676, 0.0582], ["Si", 0.3344, 0.0012, 0.058], ["Si", 0.1671, 0.1673, 0.0582], ["Si", 0.3335, 0.5009, 0.0583], ["Si", 0.5006, 0.8337, 0.0582], ["Si", 0.5006, 0.334, 0.0585], ["Si", 0.6674, 0.6679, 0.0582], ["Si", 0.8335, 0.0005, 0.0584], ["Si", 0.667, 0.1671, 0.0584], ["Si", 0.8343, 0.5014, 0.0583], ["Si", 0.001, 0.8344, 0.0581], ["Si", 0.0005, 0.3339, 0.0583], ["C", 0.1667, 0.5, 0.0729], ["C", 0.3333, 0.8333, 0.0729], ["C", 0.1667, 1.0, 0.0729], ["C", 0.3333, 0.3333, 0.0729], ["C", 0.5, 0.6667, 0.0729], ["C", 0.5, 0.1667, 0.0729], ["C", 0.6667, 0.5, 0.0729], ["C", 0.8333, 0.8333, 0.0729], ["C", 0.6667, 1.0, 0.0729], ["C", 0.8333, 0.3333, 0.0729], ["C", 0.0, 0.6667, 0.0729], ["C", 0.0, 0.1667, 0.0729], ["Si", 0.1667, 0.5, 0.1168], ["Si", 0.3333, 0.8333, 0.1168], ["Si", 0.1667, 1.0, 0.1168], ["Si", 0.3333, 0.3333, 0.1168], ["Si", 0.5, 0.6667, 0.1168], ["Si", 0.5, 0.1667, 0.1168], ["Si", 0.6667, 0.5, 0.1168], ["Si", 0.8333, 0.8333, 0.1168], ["Si", 0.6667, 1.0, 0.1168], ["Si", 0.8333, 0.3333, 0.1168], ["Si", 0.0, 0.6667, 0.1168], ["Si", 0.0, 0.1667, 0.1168], ["C", 0.1667, 0.6667, 0.1314], ["C", 0.3333, 0.0, 0.1314], ["C", 0.1667, 0.1667, 0.1314], ["C", 0.3333, 0.5, 0.1314], ["C", 0.5, 0.8333, 0.1314], ["C", 0.5, 0.3333, 0.1314], ["C", 0.6667, 0.6667, 0.1314], ["C", 0.8333, 0.0, 0.1314], ["C", 0.6667, 0.1667, 0.1314], ["C", 0.8333, 0.5, 0.1314], ["C", 0.0, 0.8333, 0.1314], ["C", 0.0, 0.3333, 0.1314], ["Si", 0.1667, 0.6667, 0.1752], ["Si", 0.3333, 0.0, 0.1752], ["Si", 0.1667, 0.1667, 0.1752], ["Si", 0.3333, 0.5, 0.1752], ["Si", 0.5, 0.8333, 0.1752], ["Si", 0.5, 0.3333, 0.1752], ["Si", 0.6667, 0.6667, 0.1752], ["Si", 0.8333, 0.0, 0.1752], ["Si", 0.6667, 0.1667, 0.1752], ["Si", 0.8333, 0.5, 0.1752], ["Si", 0.0, 0.8333, 0.1752], ["Si", 0.0, 0.3333, 0.1752], ["C", 1.0, 0.5, 0.1897], ["C", 0.1667, 0.8333, 0.1897], ["C", 0.0, 0.0, 0.1897], ["C", 0.1667, 0.3333, 0.1897], ["C", 0.3333, 0.6667, 0.1897], ["C", 0.3333, 0.1667, 0.1897], ["C", 0.5, 0.5, 0.1897], ["C", 0.6667, 0.8333, 0.1897], ["C", 0.5, 1.0, 0.1897], ["C", 0.6667, 0.3333, 0.1897], ["C", 0.8333, 0.6667, 0.1897], ["C", 0.8333, 0.1667, 0.1897], ["Si", 1.0, 0.5, 0.2336], ["Si", 0.1667, 0.8333, 0.2336], ["Si", 0.0, 0.0, 0.2336], ["Si", 0.1667, 0.3333, 0.2336], ["Si", 0.3333, 0.6667, 0.2336], ["Si", 0.3333, 0.1667, 0.2336], ["Si", 0.5, 0.5, 0.2336], ["Si", 0.6667, 0.8333, 0.2336], ["Si", 0.5, 1.0, 0.2336], ["Si", 0.6667, 0.3333, 0.2336], ["Si", 0.8333, 0.6667, 0.2336], ["Si", 0.8333, 0.1667, 0.2336], ["C", 0.1667, 0.6667, 0.2483], ["C", 0.3333, 0.0, 0.2483], ["C", 0.1667, 0.1667, 0.2483], ["C", 0.3333, 0.5, 0.2483], ["C", 0.5, 0.8333, 0.2483], ["C", 0.5, 0.3333, 0.2483], ["C", 0.6667, 0.6667, 0.2483], ["C", 0.8333, 0.0, 0.2483], ["C", 0.6667, 0.1667, 0.2483], ["C", 0.8333, 0.5, 0.2483], ["C", 0.0, 0.8333, 0.2483], ["C", 0.0, 0.3333, 0.2483], ["H", 0.1667, 0.6667, 0.2731], ["H", 0.3333, 0.0, 0.2731], ["H", 0.1667, 0.1667, 0.2731], ["H", 0.3333, 0.5, 0.2731], ["H", 0.5, 0.8333, 0.2731], ["H", 0.5, 0.3333, 0.2731], ["H", 0.6667, 0.6667, 0.2731], ["H", 0.8333, 0.0, 0.2731], ["H", 0.6667, 0.1667, 0.2731], ["H", 0.8333, 0.5, 0.2731], ["H", 0.0, 0.8333, 0.2731], ["H", 0.0, 0.3333, 0.2731], ["O", 0.0063, 0.504, 0.6742], ["O", 0.8314, 0.4799, 0.8039], ["O", 0.0506, 0.4729, 0.7846], ["Hf", 0.8349, 0.3458, 0.7676], ["Hf", 0.8409, 0.8625, 0.7044], ["Hf", 0.0187, 0.1869, 0.7547], ["O", 0.0674, 0.7719, 0.7882], ["O", 0.4048, 0.5617, 0.786], ["O", 0.6718, 0.5295, 0.8473], ["O", 0.9082, 0.0554, 0.8382], ["O", 0.6457, 0.8032, 0.8458], ["O", 0.1861, 0.0988, 0.8459], ["O", 0.8516, 0.1671, 0.7821], ["O", 0.1839, 0.1935, 0.9094], ["O", 0.9846, 0.8175, 0.7263], ["O", 0.3998, 0.577, 0.8477], ["Hf", 0.9785, 0.6473, 0.7041], ["Hf", 0.1786, 0.0287, 0.8866], ["O", 0.8216, 0.0049, 0.9143], ["O", 0.3245, 0.6809, 0.9615], ["O", 0.3659, 0.0315, 0.8993], ["Hf", 0.5307, 0.7326, 0.7552], ["O", 0.8401, 0.6886, 0.962], ["Hf", 0.5033, 0.0537, 0.7665], ["O", 0.5223, 0.8691, 0.9098], ["Al", 0.0884, 0.1815, 0.8332], ["Hf", 0.1597, 0.4802, 0.7098], ["O", 0.3558, 0.6422, 0.728], ["Hf", 0.2811, 0.2578, 0.7017], ["O", 0.819, 0.4958, 0.9022], ["Hf", 0.6359, 0.4838, 0.7064], ["O", 0.3283, 0.1521, 0.6717], ["O", 0.5207, 0.3437, 0.9024], ["O", 0.1759, 0.3417, 0.9605], ["Hf", 0.3578, 0.3127, 0.7742], ["Hf", 0.6967, 0.0736, 0.7037], ["O", 0.6908, 0.7537, 0.787], ["O", 0.1501, 0.1102, 0.7319], ["Hf", 0.7796, 0.9636, 0.8048], ["O", 0.5368, 0.903, 0.7284], ["O", 0.4602, 0.3425, 0.7307], ["Al", 0.5451, 0.1889, 0.8895], ["O", 0.6611, 0.3565, 0.6744], ["O", 0.9914, 0.0074, 0.9613], ["Hf", 0.516, 0.7097, 0.8837], ["Al", 0.6531, 0.3659, 0.8219], ["O", 0.3086, 0.6539, 0.673], ["O", 0.8205, 0.6657, 0.6752], ["Hf", 0.8311, 0.8185, 0.9308], ["O", 0.4794, 0.4716, 0.6748], ["O", 0.0035, 0.3454, 0.9138], ["O", 0.6839, 0.3468, 0.9632], ["O", 0.6587, 0.1856, 0.7352], ["Hf", 0.8253, 0.3645, 0.9314], ["O", 0.5244, 0.4067, 0.8015], ["O", 0.6653, 0.6639, 0.9025], ["O", 0.5642, 0.9163, 0.7858], ["O", 0.9663, 0.3277, 0.7304], ["O", 0.8382, 0.0255, 0.7261], ["O", 0.6554, 0.68, 0.7246], ["O", 0.99, 0.9897, 0.6729], ["O", 0.9947, 0.8741, 0.9017], ["Hf", 0.3823, 0.3546, 0.9326], ["Hf", 0.1256, 0.9391, 0.7634], ["O", 0.311, 0.936, 0.7398], ["O", 0.1929, 0.854, 0.9612], ["O", 0.6714, 0.1677, 0.913], ["Al", 0.0215, 0.6079, 0.8055], ["O", 0.6858, 0.8623, 0.6743], ["O", 0.2241, 0.3649, 0.7368], ["O", 0.3319, 0.1148, 0.7796], ["Al", 0.6774, 0.5093, 0.8871], ["Hf", 0.2107, 0.5004, 0.8195], ["O", 0.8113, 0.498, 0.73], ["O", 0.1504, 0.6335, 0.8334], ["O", 0.501, 0.9892, 0.675], ["O", 0.2211, 0.6954, 0.9056], ["O", 0.172, 0.3372, 0.6747], ["Hf", 0.0024, 0.1689, 0.9309], ["O", 0.5023, 0.5023, 0.963], ["O", 0.9656, 0.9924, 0.7784], ["O", 0.5173, 0.9959, 0.9613], ["Hf", 0.572, 0.612, 0.8204], ["O", 0.5979, 0.245, 0.8527], ["O", 0.6809, 0.8555, 0.9606], ["Hf", 0.3388, 0.8156, 0.7067], ["O", 0.8343, 0.1811, 0.6709], ["O", 0.1198, 0.3449, 0.8481], ["Al", 0.6688, 0.0086, 0.9349], ["O", 0.344, 0.1914, 0.9616], ["O", 0.356, 0.5184, 0.9105], ["Hf", 0.3402, 0.868, 0.931], ["O", 0.0085, 0.4999, 0.9611], ["O", 0.8313, 0.1671, 0.9612], ["O", 0.6336, 0.234, 0.7905], ["O", 0.1653, 0.8138, 0.675], ["Hf", 0.1872, 0.5274, 0.9293], ["O", 0.1652, 0.2653, 0.7942], ["O", 0.1385, 0.6509, 0.7254]]}, "structure_after_r2scan": {"lattice_angstrom": [[9.228, 5.328, 0.0], [-9.228, 5.328, 0.0], [0.0, 0.0, 43.107]], "sites_fractional": [["Si", 0.9985, 0.497, 0.6358], ["Si", 0.164, 0.827, 0.6369], ["Si", 0.9966, 0.997, 0.6357], ["Si", 0.1641, 0.3303, 0.6353], ["Si", 0.3265, 0.6609, 0.6355], ["Si", 0.3315, 0.1601, 0.6343], ["Si", 0.4922, 0.4917, 0.6367], ["Si", 0.6661, 0.8359, 0.6364], ["Si", 0.4973, 0.996, 0.6363], ["Si", 0.6625, 0.3331, 0.6368], ["Si", 0.828, 0.6634, 0.6355], ["Si", 0.8324, 0.1668, 0.6341], ["C", 0.1629, 0.6631, 0.6206], ["C", 0.3303, 0.9933, 0.6215], ["C", 0.1643, 0.1638, 0.6214], ["C", 0.3303, 0.4966, 0.6214], ["C", 0.4968, 0.8295, 0.622], ["C", 0.4968, 0.3298, 0.6207], ["C", 0.6612, 0.6637, 0.6228], ["C", 0.8319, 0.999, 0.6204], ["C", 0.6626, 0.1654, 0.6218], ["C", 0.8313, 0.4983, 0.6219], ["C", 0.9974, 0.8295, 0.6221], ["C", 0.9999, 0.3327, 0.6209], ["Si", 0.1658, 0.6662, 0.5773], ["Si", 0.3329, 0.9982, 0.5775], ["Si", 0.166, 0.1663, 0.5774], ["Si", 0.3329, 0.4993, 0.5775], ["Si", 0.4995, 0.8327, 0.5777], ["Si", 0.4996, 0.3328, 0.5773], ["Si", 0.6653, 0.666, 0.5779], ["Si", 0.833, 0.9996, 0.5772], ["Si", 0.6652, 0.1664, 0.5777], ["Si", 0.8331, 0.4998, 0.5777], ["Si", 0.9997, 0.8323, 0.5777], ["Si", 0.0005, 0.3336, 0.5772], ["C", 0.1667, 0.5, 0.5628], ["C", 0.3333, 0.8333, 0.5628], ["C", 0.1667, 1.0, 0.5628], ["C", 0.3333, 0.3333, 0.5628], ["C", 0.5, 0.6667, 0.5628], ["C", 0.5, 0.1667, 0.5628], ["C", 0.6667, 0.5, 0.5628], ["C", 0.8333, 0.8333, 0.5628], ["C", 0.6667, 1.0, 0.5628], ["C", 0.8333, 0.3333, 0.5628], ["C", 0.0, 0.6667, 0.5628], ["C", 0.0, 0.1667, 0.5628], ["Si", 0.1667, 0.5, 0.5189], ["Si", 0.3333, 0.8333, 0.5189], ["Si", 0.1667, 1.0, 0.5189], ["Si", 0.3333, 0.3333, 0.5189], ["Si", 0.5, 0.6667, 0.5189], ["Si", 0.5, 0.1667, 0.5189], ["Si", 0.6667, 0.5, 0.5189], ["Si", 0.8333, 0.8333, 0.5189], ["Si", 0.6667, 1.0, 0.5189], ["Si", 0.8333, 0.3333, 0.5189], ["Si", 0.0, 0.6667, 0.5189], ["Si", 0.0, 0.1667, 0.5189], ["C", 0.1667, 0.6667, 0.5043], ["C", 0.3333, 0.0, 0.5043], ["C", 0.1667, 0.1667, 0.5043], ["C", 0.3333, 0.5, 0.5043], ["C", 0.5, 0.8333, 0.5043], ["C", 0.5, 0.3333, 0.5043], ["C", 0.6667, 0.6667, 0.5043], ["C", 0.8333, 0.0, 0.5043], ["C", 0.6667, 0.1667, 0.5043], ["C", 0.8333, 0.5, 0.5043], ["C", 0.0, 0.8333, 0.5043], ["C", 0.0, 0.3333, 0.5043], ["Si", 0.1667, 0.6667, 0.4605], ["Si", 0.3333, 0.0, 0.4605], ["Si", 0.1667, 0.1667, 0.4605], ["Si", 0.3333, 0.5, 0.4605], ["Si", 0.5, 0.8333, 0.4605], ["Si", 0.5, 0.3333, 0.4605], ["Si", 0.6667, 0.6667, 0.4605], ["Si", 0.8333, 0.0, 0.4605], ["Si", 0.6667, 0.1667, 0.4605], ["Si", 0.8333, 0.5, 0.4605], ["Si", 0.0, 0.8333, 0.4605], ["Si", 0.0, 0.3333, 0.4605], ["C", 1.0, 0.5, 0.446], ["C", 0.1667, 0.8333, 0.446], ["C", 0.0, 0.0, 0.446], ["C", 0.1667, 0.3333, 0.446], ["C", 0.3333, 0.6667, 0.446], ["C", 0.3333, 0.1667, 0.446], ["C", 0.5, 0.5, 0.446], ["C", 0.6667, 0.8333, 0.446], ["C", 0.5, 1.0, 0.446], ["C", 0.6667, 0.3333, 0.446], ["C", 0.8333, 0.6667, 0.446], ["C", 0.8333, 0.1667, 0.446], ["Si", 1.0, 0.5, 0.4021], ["Si", 0.1667, 0.8333, 0.4021], ["Si", 0.0, 0.0, 0.4021], ["Si", 0.1667, 0.3333, 0.4021], ["Si", 0.3333, 0.6667, 0.4021], ["Si", 0.3333, 0.1667, 0.4021], ["Si", 0.5, 0.5, 0.4021], ["Si", 0.6667, 0.8333, 0.4021], ["Si", 0.5, 1.0, 0.4021], ["Si", 0.6667, 0.3333, 0.4021], ["Si", 0.8333, 0.6667, 0.4021], ["Si", 0.8333, 0.1667, 0.4021], ["C", 0.1667, 0.6667, 0.3875], ["C", 0.3333, 0.0, 0.3875], ["C", 0.1667, 0.1667, 0.3875], ["C", 0.3333, 0.5, 0.3875], ["C", 0.5, 0.8333, 0.3875], ["C", 0.5, 0.3333, 0.3875], ["C", 0.6667, 0.6667, 0.3875], ["C", 0.8333, 0.0, 0.3875], ["C", 0.6667, 0.1667, 0.3875], ["C", 0.8333, 0.5, 0.3875], ["C", 0.0, 0.8333, 0.3875], ["C", 0.0, 0.3333, 0.3875], ["H", 0.1667, 0.6667, 0.3626], ["H", 0.3333, 0.0, 0.3626], ["H", 0.1667, 0.1667, 0.3626], ["H", 0.3333, 0.5, 0.3626], ["H", 0.5, 0.8333, 0.3626], ["H", 0.5, 0.3333, 0.3626], ["H", 0.6667, 0.6667, 0.3626], ["H", 0.8333, 0.0, 0.3626], ["H", 0.6667, 0.1667, 0.3626], ["H", 0.8333, 0.5, 0.3626], ["H", 0.0, 0.8333, 0.3626], ["H", 0.0, 0.3333, 0.3626], ["Si", 0.0026, 0.5033, 0.9997], ["Si", 0.1714, 0.8385, 0.9992], ["Si", 0.0007, 0.0018, 1.0], ["Si", 0.17, 0.3357, 0.0001], ["Si", 0.3338, 0.6703, 0.0], ["Si", 0.338, 0.1717, 0.9995], ["Si", 0.5037, 0.5027, 0.0006], ["Si", 0.6688, 0.8362, 0.9993], ["Si", 0.5047, 0.002, 0.0], ["Si", 0.6698, 0.3373, 0.0006], ["Si", 0.836, 0.6704, 0.9998], ["Si", 0.834, 0.1675, 0.0004], ["C", 0.1676, 0.6697, 0.0144], ["C", 0.3382, 0.0043, 0.0138], ["C", 0.1685, 0.1685, 0.014], ["C", 0.3349, 0.5031, 0.014], ["C", 0.5019, 0.8344, 0.0143], ["C", 0.5031, 0.3362, 0.0151], ["C", 0.6691, 0.6702, 0.0143], ["C", 0.8346, 0.0019, 0.0147], ["C", 0.6689, 0.1687, 0.0145], ["C", 0.8371, 0.5042, 0.0144], ["C", 0.0039, 0.837, 0.0139], ["C", 0.0021, 0.335, 0.0139], ["Si", 0.1664, 0.6671, 0.0582], ["Si", 0.3344, 0.0009, 0.058], ["Si", 0.1668, 0.1668, 0.0581], ["Si", 0.3333, 0.5005, 0.0582], ["Si", 0.5002, 0.8331, 0.0582], ["Si", 0.5005, 0.3336, 0.0584], ["Si", 0.667, 0.6673, 0.0582], ["Si", 0.8333, 0.0001, 0.0584], ["Si", 0.6667, 0.1666, 0.0584], ["Si", 0.8342, 0.501, 0.0582], ["Si", 0.0008, 0.8339, 0.058], ["Si", 0.0002, 0.3333, 0.0582], ["C", 0.1667, 0.5, 0.0729], ["C", 0.3333, 0.8333, 0.0729], ["C", 0.1667, 1.0, 0.0729], ["C", 0.3333, 0.3333, 0.0729], ["C", 0.5, 0.6667, 0.0729], ["C", 0.5, 0.1667, 0.0729], ["C", 0.6667, 0.5, 0.0729], ["C", 0.8333, 0.8333, 0.0729], ["C", 0.6667, 1.0, 0.0729], ["C", 0.8333, 0.3333, 0.0729], ["C", 0.0, 0.6667, 0.0729], ["C", 0.0, 0.1667, 0.0729], ["Si", 0.1667, 0.5, 0.1168], ["Si", 0.3333, 0.8333, 0.1168], ["Si", 0.1667, 1.0, 0.1168], ["Si", 0.3333, 0.3333, 0.1168], ["Si", 0.5, 0.6667, 0.1168], ["Si", 0.5, 0.1667, 0.1168], ["Si", 0.6667, 0.5, 0.1168], ["Si", 0.8333, 0.8333, 0.1168], ["Si", 0.6667, 1.0, 0.1168], ["Si", 0.8333, 0.3333, 0.1168], ["Si", 0.0, 0.6667, 0.1168], ["Si", 0.0, 0.1667, 0.1168], ["C", 0.1667, 0.6667, 0.1314], ["C", 0.3333, 0.0, 0.1314], ["C", 0.1667, 0.1667, 0.1314], ["C", 0.3333, 0.5, 0.1314], ["C", 0.5, 0.8333, 0.1314], ["C", 0.5, 0.3333, 0.1314], ["C", 0.6667, 0.6667, 0.1314], ["C", 0.8333, 0.0, 0.1314], ["C", 0.6667, 0.1667, 0.1314], ["C", 0.8333, 0.5, 0.1314], ["C", 0.0, 0.8333, 0.1314], ["C", 0.0, 0.3333, 0.1314], ["Si", 0.1667, 0.6667, 0.1752], ["Si", 0.3333, 0.0, 0.1752], ["Si", 0.1667, 0.1667, 0.1752], ["Si", 0.3333, 0.5, 0.1752], ["Si", 0.5, 0.8333, 0.1752], ["Si", 0.5, 0.3333, 0.1752], ["Si", 0.6667, 0.6667, 0.1752], ["Si", 0.8333, 0.0, 0.1752], ["Si", 0.6667, 0.1667, 0.1752], ["Si", 0.8333, 0.5, 0.1752], ["Si", 0.0, 0.8333, 0.1752], ["Si", 0.0, 0.3333, 0.1752], ["C", 1.0, 0.5, 0.1897], ["C", 0.1667, 0.8333, 0.1897], ["C", 0.0, 0.0, 0.1897], ["C", 0.1667, 0.3333, 0.1897], ["C", 0.3333, 0.6667, 0.1897], ["C", 0.3333, 0.1667, 0.1897], ["C", 0.5, 0.5, 0.1897], ["C", 0.6667, 0.8333, 0.1897], ["C", 0.5, 1.0, 0.1897], ["C", 0.6667, 0.3333, 0.1897], ["C", 0.8333, 0.6667, 0.1897], ["C", 0.8333, 0.1667, 0.1897], ["Si", 1.0, 0.5, 0.2336], ["Si", 0.1667, 0.8333, 0.2336], ["Si", 0.0, 0.0, 0.2336], ["Si", 0.1667, 0.3333, 0.2336], ["Si", 0.3333, 0.6667, 0.2336], ["Si", 0.3333, 0.1667, 0.2336], ["Si", 0.5, 0.5, 0.2336], ["Si", 0.6667, 0.8333, 0.2336], ["Si", 0.5, 1.0, 0.2336], ["Si", 0.6667, 0.3333, 0.2336], ["Si", 0.8333, 0.6667, 0.2336], ["Si", 0.8333, 0.1667, 0.2336], ["C", 0.1667, 0.6667, 0.2483], ["C", 0.3333, 0.0, 0.2483], ["C", 0.1667, 0.1667, 0.2483], ["C", 0.3333, 0.5, 0.2483], ["C", 0.5, 0.8333, 0.2483], ["C", 0.5, 0.3333, 0.2483], ["C", 0.6667, 0.6667, 0.2483], ["C", 0.8333, 0.0, 0.2483], ["C", 0.6667, 0.1667, 0.2483], ["C", 0.8333, 0.5, 0.2483], ["C", 0.0, 0.8333, 0.2483], ["C", 0.0, 0.3333, 0.2483], ["H", 0.1667, 0.6667, 0.2731], ["H", 0.3333, 0.0, 0.2731], ["H", 0.1667, 0.1667, 0.2731], ["H", 0.3333, 0.5, 0.2731], ["H", 0.5, 0.8333, 0.2731], ["H", 0.5, 0.3333, 0.2731], ["H", 0.6667, 0.6667, 0.2731], ["H", 0.8333, 0.0, 0.2731], ["H", 0.6667, 0.1667, 0.2731], ["H", 0.8333, 0.5, 0.2731], ["H", 0.0, 0.8333, 0.2731], ["H", 0.0, 0.3333, 0.2731], ["O", 0.0027, 0.4988, 0.6742], ["O", 0.8267, 0.4681, 0.8045], ["O", 0.0459, 0.4634, 0.7842], ["Hf", 0.8287, 0.3362, 0.7675], ["Hf", 0.8382, 0.8557, 0.7039], ["Hf", 0.0146, 0.1787, 0.7547], ["O", 0.0617, 0.7616, 0.7888], ["O", 0.4025, 0.5538, 0.786], ["O", 0.6671, 0.5205, 0.8475], ["O", 0.9033, 0.0487, 0.8387], ["O", 0.642, 0.7937, 0.846], ["O", 0.1806, 0.0908, 0.8458], ["O", 0.8482, 0.1587, 0.7823], ["O", 0.1819, 0.1858, 0.9096], ["O", 0.9809, 0.8115, 0.7265], ["O", 0.3966, 0.5686, 0.8477], ["Hf", 0.9751, 0.6411, 0.704], ["Hf", 0.1761, 0.0223, 0.8864], ["O", 0.8188, 0.9995, 0.9146], ["O", 0.322, 0.6754, 0.9617], ["O", 0.3632, 0.0264, 0.8998], ["Hf", 0.5281, 0.7247, 0.7549], ["O", 0.8377, 0.6847, 0.9622], ["Hf", 0.4989, 0.0432, 0.7665], ["O", 0.5196, 0.8607, 0.9103], ["Al", 0.0834, 0.1732, 0.8328], ["Hf", 0.1554, 0.4732, 0.7098], ["O", 0.3509, 0.6348, 0.7286], ["Hf", 0.2767, 0.2508, 0.7016], ["O", 0.817, 0.4916, 0.9028], ["Hf", 0.632, 0.4763, 0.7063], ["O", 0.3281, 0.1496, 0.6719], ["O", 0.5195, 0.3378, 0.9029], ["O", 0.1731, 0.3365, 0.9607], ["Hf", 0.3536, 0.3009, 0.7739], ["Hf", 0.6937, 0.0653, 0.7033], ["O", 0.6874, 0.7458, 0.7871], ["O", 0.1511, 0.1052, 0.7329], ["Hf", 0.7765, 0.9553, 0.8052], ["O", 0.5329, 0.8955, 0.7286], ["O", 0.4566, 0.3344, 0.7307], ["Al", 0.5418, 0.1819, 0.89], ["O", 0.6597, 0.3515, 0.6744], ["O", 0.9892, 0.0036, 0.9615], ["Hf", 0.5122, 0.7017, 0.8838], ["Al", 0.6477, 0.3553, 0.822], ["O", 0.3072, 0.65, 0.6732], ["O", 0.8186, 0.6618, 0.6752], ["Hf", 0.8279, 0.8132, 0.9311], ["O", 0.478, 0.468, 0.6749], ["O", 0.0014, 0.3399, 0.9142], ["O", 0.6832, 0.3426, 0.9633], ["O", 0.6556, 0.1755, 0.7355], ["Hf", 0.8235, 0.3586, 0.9314], ["O", 0.518, 0.3955, 0.8019], ["O", 0.6618, 0.6572, 0.9027], ["O", 0.5603, 0.9071, 0.786], ["O", 0.9617, 0.3196, 0.7306], ["O", 0.834, 0.0159, 0.7265], ["O", 0.653, 0.673, 0.7247], ["O", 0.9898, 0.9884, 0.6734], ["O", 0.9935, 0.8711, 0.9025], ["Hf", 0.3796, 0.3489, 0.9327], ["Hf", 0.1203, 0.9285, 0.7637], ["O", 0.3057, 0.9246, 0.7405], ["O", 0.1915, 0.8497, 0.9615], ["O", 0.6686, 0.1612, 0.9134], ["Al", 0.0172, 0.5966, 0.8056], ["O", 0.6833, 0.8587, 0.6744], ["O", 0.2188, 0.3572, 0.7365], ["O", 0.3266, 0.1041, 0.7803], ["Al", 0.675, 0.5032, 0.8874], ["Hf", 0.2085, 0.4911, 0.8189], ["O", 0.8081, 0.4916, 0.7302], ["O", 0.1486, 0.6242, 0.8331], ["O", 0.4988, 0.9851, 0.6751], ["O", 0.2169, 0.6904, 0.9061], ["O", 0.1699, 0.3329, 0.6746], ["Hf", 0.0006, 0.1631, 0.9308], ["O", 0.4994, 0.4971, 0.963], ["O", 0.9636, 0.9848, 0.7792], ["O", 0.5153, 0.9912, 0.9615], ["Hf", 0.568, 0.6029, 0.8202], ["O", 0.5948, 0.2361, 0.8531], ["O", 0.6789, 0.8513, 0.9609], ["Hf", 0.3356, 0.8091, 0.7064], ["O", 0.833, 0.176, 0.6713], ["O", 0.1173, 0.3367, 0.848], ["Al", 0.6661, 0.0024, 0.935], ["O", 0.3425, 0.1877, 0.9619], ["O", 0.3529, 0.5125, 0.9107], ["Hf", 0.3379, 0.8623, 0.9314], ["O", 0.0059, 0.4955, 0.9613], ["O", 0.8298, 0.1628, 0.9613], ["O", 0.6273, 0.2233, 0.7908], ["O", 0.1631, 0.8103, 0.6752], ["Hf", 0.1843, 0.5224, 0.9294], ["O", 0.1618, 0.2576, 0.7941], ["O", 0.1345, 0.644, 0.7252]]}, "definitions": "The barrier for holes is the channel's valence edge less the insulator's, and that for electrons is the insulator's conduction edge less the channel's. By our own rule, the glass's valence edge passes over one filled level for every 20 anions, which in oxides usually puts it 0.2 to 0.7 eV under the highest, and with nitrogen can put it further. Its conduction edge passes over up to as many empty levels that are spread over fewer than ten atoms.", "run_times": ["r²SCAN and HSE06 on the channel's crystal (8 atoms): 8 s on 16 vCPUs (Intel Xeon).", "melt, quench and vibrations of the glass with PET-MAD, 6 runs (116 atoms): 1,861 to 2,797 s each on 4 vCPUs (AMD EPYC).", "r²SCAN relaxation of the glass in the DFT code, 6 runs (116 atoms): 190 to 754 s each on 16 vCPUs (AMD EPYC, Intel Xeon).", "levels of the glass in the DFT code, once with HSE06 and twice with dielectric-dependent PBE0, 6 runs (116 atoms): 586 to 992 s each on 16 vCPUs (AMD EPYC, Intel Xeon).", "melt and quench of the insulator on the channel with PET-MAD, 10 runs (267 atoms): 998 to 1,967 s each on 16 vCPUs (AMD EPYC).", "r²SCAN relaxation of the stack in the DFT code, 10 runs (363 atoms): 202 to 383 s each on 16 vCPUs (AMD EPYC, Intel Xeon)."]}